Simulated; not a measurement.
{"material": "amorphous Hf₀.₅Sc₀.₅O₁.₅N₀.₁₇ on GaN", "family": "amorphous insulators on GaN and silicon carbide", "design": {"channel": "GaN", "host": "Sc", "guest": "Hf", "share": 0.5, "nitrogen": 0.1}, "what": "band alignment of amorphous Hf₀.₅Sc₀.₅O₁.₅N₀.₁₇ on GaN(0001)", "method": "The line-up is the mean of 10 stacks in r²SCAN, and the insulator's edges are the median of 6 vibrating cells in dielectric-dependent PBE0. All were quenched with the learned potential PET-MAD. The channel's edges are HSE06's, with spin–orbit coupling. The code is our DFT code, but for the channel's lattice and spin–orbit shift and the permittivity, which are VASP's. The interfaces are abrupt, with no interlayer. A stack has a gap if r²SCAN gives it over 0.3 eV at its one k-point. The others are averaged in, and the barriers are unsound if they are the majority. The optical permittivity is from r²SCAN in VASP.", "check_against_measurements": {"summary": "Barriers for holes were compared with 18 photoemission values from three groups, mostly of simple oxides on GaN. A change of insulator within one group's values was 0.63 eV off, against 1.03 eV for predicting no change, but among the metal oxides alone it was hardly better than predicting no change. Barriers for electrons failed the same check (1.6 eV off, no better than no change), and oxynitrides, the interface's own dipole and the other properties are unchecked.", "properties": {"barrier for holes": {"bar": "missed, with an error in a change of 0.63 eV, where 0.5 was allowed and predicting no change gives 1.03", "least_change_taken_as_resolved": "0.65 eV"}}, "failed": {"barrier for electrons": "an error in a change of 1.63 eV, against a bar of 0.50 and 1.60 for predicting no change"}}, "known_limit": "Against 12 measured cases on GaN and SiC, ten of this method's conduction edges were within about 0.8 eV, as often high as low. MgO's was about 3 eV too low, and that of an oxide of Al and Ti 1.5 eV too high. So a change in the barrier for electrons between insulators was no better than predicting none.", "caveats": ["By our own rule, a cell is partly crystallised if its cations' strongest Bragg peak is over half a perfect crystal's. Glassy ones have 0.15 to 0.4 of it, and some lie between.", "The hybrid's gaps of these glasses can miss those of real films by about 2 eV either way. Silica's is 9.9 eV against a measured 8.9 (Afanas'ev and Stesmans, 2000), and MgO's barriers on GaN are 2.3 eV for holes and 0.1 for electrons, against a measured 1.2 and 2.8 (Supardan and colleagues, 2019)."], "against_photoemission": "This very pair wasn't compared. In the check's HfO₂ on GaN, the barrier for holes is 0.31 eV above the median of 2 series of measurements (whose values span 1.3 eV). Nitrogen moves the valence edge, and this design may miss by another amount.", "percent_of_stacks_with_a_gap": 100.0, "channel_gap_ev": 3.154, "values": {"electron_barrier_ev": 1.538, "hole_barrier_ev": 0.364, "insulator_gap_ev": 5.056, "density_g_cm3": 6.571, "optical_permittivity": 4.363}, "standard_errors_of_sampling": {"electron_barrier_ev": 0.161, "hole_barrier_ev": 0.124, "insulator_gap_ev": 0.139, "density_g_cm3": 0.075, "optical_permittivity": 0.053}, "partly_crystallised_but_counted_with_the_rest": {"stacks": "0 of 10", "cells_of_the_glass": "1 of 6"}, "definitions": "The barrier for holes is the channel's valence edge less the insulator's, and that for electrons is the insulator's conduction edge less the channel's. By our own rule, the glass's valence edge passes over one filled level for every 20 anions, which in oxides usually puts it 0.2 to 0.7 eV under the highest, and with nitrogen can put it further. Its conduction edge passes over up to as many empty levels that are spread over fewer than ten atoms.", "run_times": ["r²SCAN and HSE06 on the channel's crystal in our DFT code (4 atoms): 11 s on 16 vCPUs (Intel Xeon).", "melt, quench and vibrations of the glass with PET-MAD, 6 runs (101 atoms): 1,598 to 2,360 s each on 4 vCPUs (AMD EPYC).", "r²SCAN relaxation of the glass in our DFT code, 6 runs (101 atoms): 128 to 354 s each on 16 vCPUs (AMD EPYC, Intel Xeon).", "levels of the glass in our DFT code, once with HSE06 and twice with dielectric-dependent PBE0, 6 runs (101 atoms): 364 to 923 s each on 16 vCPUs (AMD EPYC, Intel Xeon).", "melt and quench of the insulator on the channel with PET-MAD, 10 runs (283 atoms): 677 to 1,950 s each on 16 vCPUs (AMD EPYC, Intel Xeon).", "r²SCAN relaxation of the stack in our DFT code, 10 runs (373 atoms): 375 to 1,369 s each on 16 vCPUs (AMD EPYC, Intel Xeon)."]}